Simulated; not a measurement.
{"formula": "CaCu2GaF8", "space_group": "C2/m", "property": "magnetic ground state among collinear orders", "method": {"name": "r²SCAN", "program": "dft", "known_error": "On oxides and halides that come out as metals without a U in our tests, it told rightly whether a magnet has a net moment or is an antiferromagnet in 25 of 44, and gave moments to 32 of 38 that have no magnetic order. Its competing phases and elements may have used one too. Put on one zero, their energies agreed within 0.13 meV per atom in nine of ten, but about one magnetic run in fifty ended in another state."}, "notes": ["The moments are spins alone, and a site's is that within a sphere whose radius is about 0.4 of its atom's shortest bond.", "Without a U, r²SCAN can turn an insulating oxide or halide with moments into a metal.", "r²SCAN can give a metal moments that are too large, or that the real one lacks, and can choose the wrong order."], "caution": "Some of these results are doubtful; see the notes after them.", "values": {"magnetic_order": "ferromagnetic", "kind_of_order_is_decided_in_this_method": false, "net_moment_μB_per_formula_unit": 1.0, "magnetisation_T": 0.076, "site_moments_μB": {"Cu": 0.43}, "spin_polarisation_at_fermi_level_percent": -100, "whole_band_gap_of_the_insulating_spin_eV": 2.88, "list_of_orders": [{"order": "parallel spins", "energy_meV_per_magnetic_atom": 0}, {"order": "spins opposed in all of the Cu–Cu pairs at 3.25 Å, none at 3.40 Å and all at 4.82 Å", "energy_meV_per_magnetic_atom": 0.5}, {"order": "spins opposed in all of the Cu–Cu pairs at 3.25 Å, all at 3.40 Å and all at 4.82 Å", "energy_meV_per_magnetic_atom": 6.6}, {"order": "spins opposed in none of the Cu–Cu pairs at 3.25 Å, all at 3.40 Å and none at 4.82 Å", "energy_meV_per_magnetic_atom": 6.6}]}, "structure": {"cell": {"a": 6.893, "b": 6.727, "c": 6.633, "beta": 95.32}, "sites": [["Ca", "2a", 0, 0, 0], ["Cu", "4i", 0.4836, 0, 0.7425], ["Ga", "2c", 0, 0, 0.5], ["F", "4i", 0.2755, 0, 0.518], ["F", "4i", 0.3186, 0, 0.0277], ["F", "8j", 0.0042, 0.1909, 0.7129]], "relaxed_in": "r²SCAN", "starting_structure": "a calculated one from the Alexandria database"}, "ground_state": {"method": "r²SCAN", "program": "dft", "energy_above_hull_meV_per_atom": 83}, "notes_on_the_results": {"notes": ["By their coarse meshes of k-points, the list's energies can be several meV off.", "The polarisation is averaged over about 0.1 eV, and is negative since it favours the minority spin.", "The magnetic order is undecided, since the lowest states are too close to rank with confidence. One of them has opposed spins and no net moment, and the values are for another.", "This is the lowest state found from 14 collinear starts. The list's distances and energies, per Cu, are from rougher runs with fewer k-points, on the structure relaxed from parallel spins. With the full k-points, and relaxed only where that promised a gain, the best other state lies 0.5 meV per Cu higher. The list leaves out further states, from +7.9 up.", "The ground state's Fermi level lies about 0.2 eV above a gap of about 0.7 eV, with 1 electron between them for every 12 atoms, and about 0.1 eV below a gap of about 1.4 eV, with 1 hole between them for every 12 atoms. It is a half-metal, with its gap in the majority spin."]}}